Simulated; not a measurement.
{"formula": "Ti4ZnSbN2", "space_group": "P-6m2", "property": "plasma frequency and Fermi velocity", "method": {"name": "r²SCAN", "program": "The DFT code and BoltzTraP2 26.3.1", "known_error": "In our tests on 28 metals, its plasma frequencies missed the measured ones by 13% in the median and were mostly too high, most of all in the magnets Fe and FeSn, at 1.7 and 2.6 times the measured."}, "notes": ["BoltzTraP2 interpolated the bands from 144 irreducible k-points. The sums over the Fermi surface are at 300 K, without spin–orbit coupling. The plasma frequency is Drude's, unscreened. All electrons are taken to have one mean free path λ, which isn't calculated. Correlations that make electrons heavier are left out."], "values": {"plasma_frequency_eV": 3.33, "rms_fermi_velocity_1e5_m_per_s": 2.91, "resistivity_times_mean_free_path_1e-16_ohm_m2": 15.3, "lowest_plasma_frequency_eV": 1.81, "highest_plasma_frequency_eV": 3.88, "resistivity_times_mean_free_path_along_best_axis_1e-16_ohm_m2": 11.4, "resistivity_times_mean_free_path_along_worst_axis_1e-16_ohm_m2": 46.7}, "structure": {"cell": {"a": 3.12, "c": 13.065}, "sites": [["Ti", "2g", 0, 0, 0.332], ["Ti", "2h", "1/3", "2/3", 0.1666], ["Zn", "1a", 0, 0, 0], ["Sb", "1d", "1/3", "2/3", 0.5], ["N", "2i", "2/3", "1/3", 0.2472]], "relaxed_in": "r²SCAN", "starting_structure": "a calculated one from the Open Quantum Materials Database"}, "ground_state": {"method": "r²SCAN", "program": "dft", "energy_above_hull_meV_per_atom": 135, "magnetic_order": "none"}, "notes_on_the_results": {"notes": ["The plasma frequency is 3.88 eV in the ab plane and 1.81 along c, with a root mean square of 3.33. On their own k-mesh, these sums have 0.69 states per eV and atom at the Fermi level.", "The resistivity times λ is 11.4 × 10⁻¹⁶ Ω m² in the ab plane and 46.7 along c, with a harmonic mean of 15.3."]}, "run_times": {"this_property": ["r²SCAN single point with band energies, 2 runs (8 atoms, 507 k-points): 32 s (bands at 81 k-points) and 38 s (bands at 144 k-points) on 4 vCPUs (Intel Xeon).", "r²SCAN single point with band energies (8 atoms, 507 k-points, bands at 320 k-points): 11 s on 16 vCPUs (AMD EPYC).", "BoltzTraP2, band interpolation and Boltzmann transport, 2 runs (8 atoms, 7 bands): 6 s (81 irreducible k-points) and 7 s (144 irreducible k-points) on 4 vCPUs (Intel Xeon).", "Together these used 8.5 vCPU-minutes."]}}